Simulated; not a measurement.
{"formula": "LaAu3Al4", "space_group": "P4/mmm", "property": "optical response and colour of a metal", "method": {"name": "r²SCAN", "program": "dft", "known_error": "In our tests on 21 metals, its reflectance near 633 nm missed the measured one by 4 percentage points in the median, but by 19 to 28 in copper, TiN and AuAl₂, and in an earlier test by 38 in VN."}, "notes": ["The spectrum is that of independent particles, without local fields or spin–orbit coupling. The free electrons' damping isn't calculated, but taken as 0.1 eV. The transitions between bands are smeared by 0.1 eV, and their lifetimes, which would smooth peaks and dips, are left out.", "A reflectance is a flat surface's at normal incidence, and the colour is that of its mirror reflection in daylight. They and ε are means over polarisations. The film is free-standing and has that mean ε, and the sunlight is AM1.5G. The sphere is far smaller than the wavelength, and a value for a range is a mean over photon energy. The dip is the lowest clear local minimum from 390 to 750 nm, and its place is only rough.", "r²SCAN puts the filled d bands of Au too high, so any transitions from them begin too low, in a true metal by some tenths of an eV. r²SCAN misplaces the f levels of La, so the transitions from or to them are unreliable.", "The lowest plasmon is taken as the first energy at which ε₁ rises through zero with an ε₂ under 2, or under 5 if that zero is sharp. The strongest peak of energy loss can lie far higher. Over 8 eV ε₁ often grazes zero, so the plasmon can be many eV wide, and another zero could have counted. Its energy hasn't been tested against measurement."], "values": {"unscreened_plasma_energy_of_free_electrons_eV": 5.61, "least_unscreened_plasma_energy_over_polarisations_eV": 3.75, "polarisation_of_plasmon_and_onset": "across c", "lowest_plasmon_eV": 13.63, "interband_onset_eV": null, "reflectance_percent": {"450 nm": 45, "550 nm": 45, "633 nm": 54, "650 nm": 58}, "permittivity_at_633_nm": {"ε1": -5.0, "ε2": 9.6}, "dip_in_reflectance": {"wavelength_nm": 420, "reflectance_percent": 44}, "interband_ε2": {"0.5 eV": 60, "0.75 eV": 32, "1 eV": 26, "1.25 eV": 24, "1.5 eV": 14, "2 eV": 9.1, "3 eV": 13, "5 eV": 7.5}, "plasmonic_quality_−ε1/ε2_at_633_nm": 0.52, "colour_CIELAB": {"L*": 74, "a*": 4, "b*": 2, "C*": 5}, "sunlight_absorbed_by_an_opaque_piece_percent": 36, "daylight_through_a_10_nm_film_percent": 38, "width_of_hyperbolic_range_eV": 0.0, "absorption_of_a_small_sphere_in_water_um2_per_um3": {"400 to 700 nm": 21, "700 to 1350 nm": 4.8}, "mean_interband_ε2_from_800_to_2500_nm": 28}, "structure": {"cell": {"a": 4.286, "c": 8.665}, "sites": [["La", "1a", 0, 0, 0], ["Au", "1b", 0, 0, 0.5], ["Au", "2h", 0.5, 0.5, 0.1613], ["Al", "4i", 0, 0.5, 0.3287]], "relaxed_in": "r²SCAN", "starting_structure": "a calculated one from the Alexandria database"}, "ground_state": {"method": "r²SCAN", "program": "dft", "energy_above_hull_meV_per_atom": 1, "magnetic_order": "none"}, "notes_on_the_results": {"notes": ["The free electrons' plasma energy is 5.61 eV (6.3 across c and 3.8 along c). The plasmon is given for light polarised across c, where the crystal conducts best. That polarisation's ε₁ first rises through zero at 2.21 eV, but with an ε₂ of 9.4 that is too damped to count as a plasmon. The lowest zero that is sharp, or has little loss, is the plasmon at 13.63 eV.", "Up to 8 eV, the mean ε₂ of the transitions between bands has a local peak of 14 at 3.2 eV. For light polarised across c, the ε₂ of the transitions between bands is already over 1 at 0.3 eV, the lowest energy that is looked at, so no onset is given. A clear window, in which it stays under 1 just above the plasmon, is looked for only where the plasmon lies under 5 eV.", "At 633 nm, by axis, ε is −3.7 + 7.2i across c and −7.5 + 14i along c. Depending on the polarisation, it reflects 51% across c and 61% along c, a contrast of 10 points.", "Between 0.5 and 5 eV, a small sphere of it in water absorbs with its most prominent peak at 1.99 eV, where its cross-section for each volume is 24 μm² per μm³ and ε is −3.0 + 7.4i for the polarisation that absorbs most. By 5 eV that cross-section has risen further, to 69. The sphere's plasmon needs ε₁ near −3.5 and a small ε₂.", "From 2.21 eV to 2.82 eV, ε₁ is negative for one polarisation and positive for another, and that is the widest of several such stretches. But to count as hyperbolic it has to be larger in size than ε₂ in both, and no such range is 0.05 eV wide. Within that stretch it comes nearest at 2.60 eV, where ε is 1.4 + 11i across c and −1.6 + 13i along c."]}, "run_times": {"this_property": ["r²SCAN single point with independent-particle optics (8 atoms, 384 k-points, 192-point k-mesh for the optics, 101 bands, k·p interpolation between the k-points): 52 s on 4 vCPUs (AMD EPYC)."]}}